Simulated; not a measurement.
{"formula": "Sr3Ti2O7", "space_group": "I4/mmm", "property": "pair of antisites", "of": {"defect": "Sr and Ti on each other's sites", "ends_as": "another defect, in which an exchanged atom lies far from the site that it was given", "charge": 0}, "method": {"name": "r²SCAN supercell, relaxed in a fixed cell", "program": "dft", "known_error": "It wasn't checked against measurement; in seven tests a larger cell changed it by up to 0.34 eV, and may change it by more where the two atoms aren't neighbours or leave their sites."}, "notes": ["Two nearby atoms of unlike elements, from among Sr and Ti, were exchanged in a supercell of 108 atoms that repeats every 11.7 Å, and all atoms were relaxed in the fixed cell.", "Only the neutral defect was calculated, though in a crystal with a gap a charged one may cost less.", "An element's sites are numbered in the order in which the structure lists them.", "The remaining notes are on the crystal's structure and ground state.", "The gap in r²SCAN is typically 20 to 30% too narrow, by our tests."], "caution": "Some of these results are doubtful; see the notes after them.", "values": {"energy_to_exchange_two_nearby_atoms_eV": 5.56}, "structure": {"cell": {"a": 3.903, "c": 20.343}, "sites": [["Sr", "2a", 0, 0, 0], ["Sr", "4e", 0, 0, 0.1843], ["Ti", "4e", 0, 0, 0.4024], ["O", "2b", 0, 0, 0.5], ["O", "4e", 0, 0, 0.3065], ["O", "8g", 0, 0.5, 0.0961]], "relaxed_in": "r²SCAN", "starting_structure": "a measured one from the Crystallography Open Database"}, "ground_state": {"method": "r²SCAN", "program": "dft", "energy_above_hull_meV_per_atom": 0, "magnetic_order": "none"}, "notes_on_the_results": {"notes": ["The cheapest pair is Sr2–Ti (3.28 Å), whose exchange takes 5.56 eV.", "The exchanged Ti ends 1.0 Å from the site that it was given, so the energy is that of what the swap turns into, and not of a plain pair of antisites. The distances that shorten by 0.4 Å or more, to under 3.6 Å, are 1 O–Ti from 2.49 to 1.80 Å, 2 O–Ti from 2.77 to 1.88 Å, 1 O–Ti from 2.65 to 1.89 Å, 1 O–Sr from 2.77 to 2.31 Å, 1 Sr–Ti from 3.90 to 3.15 Å, 1 Sr–Ti from 3.84 to 3.31 Å and 11 more, which may include new bonds. Besides, 1 Ti and 4 O move by 0.6 to 1.0 Å.", "The crystal's gap in r²SCAN is 2.35 eV, and the swap leaves 2.0 electrons in it, about 0.3 eV above the valence band.", "A learned potential (PET-OMat) gave DFT its first guess. It also pushed the atoms around this pair to look for other minima, and the lowest that it reached in that way led DFT to the form that counts. Also relaxed: Sr2–Ti (3.28 Å) from its first guess, 0.38 eV higher. A further pair was relaxed only with that potential, which puts Sr1–Ti (3.40 Å) higher, though it can misrank them."]}, "run_times": {"this_property": ["The learned potential PET-OMat, relaxations of a supercell with an antisite pair (108 atoms, 2 defect positions): 2.0 min on 16 vCPUs (AMD EPYC).", "r²SCAN relaxation in a fixed cell, 3 runs (108 atoms, 9 k-points): from 12 min (5 steps) to 16 min (15 steps) on 16 vCPUs, summing to 42 min.", "r²SCAN single point, 5 runs (108 atoms): from 70 s (16 k-points) to 14 min (9 k-points, spin-polarised) on 16 vCPUs, summing to 25 min.", "r²SCAN single point, 2 runs (12 atoms): 7 s (81 k-points) and 8 s (144 k-points) on 4 vCPUs (Intel Xeon).", "Together these used 18 vCPU-hours.", "Its runs, timed or not, include those on the perfect crystal."]}}